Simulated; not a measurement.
{"formula": "VB2", "space_group": "P6/mmm", "property": "shifts of the vibrations at Γ with pressure", "method": {"name": "harmonic modes at Γ, from force constants by perturbation theory in r²SCAN, in cells with 2% less and more volume, with the shape and atoms relaxed", "program": "The DFT code, with our own scripts for the modes and their slopes", "known_error": "In our only test on a metal, Sb, the slope was nearly twice the measured one, while in 14 insulators without moments, half of 62 measured slopes, all under 10 cm⁻¹ per GPa, were met within 0.4."}, "notes": ["A Grüneisen parameter is −d ln ν/d ln V, and a slope is that times the frequency over the bulk modulus, both at zero pressure and 0 K.", "In our tests, two codes' Grüneisen parameters differed by up to 0.15 for lines above 170 cm⁻¹, and mostly by up to 0.4 for those from 90 to 150, and none under 90 was compared.", "The k-points can move a metal's low modes far: in our tests a denser mesh raised one by half in one metal, and made a large imaginary one real in another."], "caution": "Some of these results are doubtful; see the notes after them.", "structure": {"cell": {"a": 2.986, "c": 3.013}, "sites": [["V", "1a", 0, 0, 0], ["B", "2d", "1/3", "2/3", 0.5]], "relaxed_in": "r²SCAN", "starting_structure": "a measured one from the Crystallography Open Database"}, "values": {"highest_mode_slope_cm-1_per_GPa": 4.3, "highest_mode_gruneisen_parameter": 1.34, "least_gruneisen_parameter_of_modes_from_50_cm-1": 0.93, "modes": [{"frequency_cm-1": 484, "symmetry": "E1u", "allowed_in": "infrared", "gruneisen_parameter": 1.74, "slope_cm-1_per_GPa": 2.9, "kinetic_energy_and_motion": "B 70%, V 30%"}, {"frequency_cm-1": 489, "symmetry": "A2u", "allowed_in": "infrared", "gruneisen_parameter": 2.1, "slope_cm-1_per_GPa": 3.5, "kinetic_energy_and_motion": "B 70%, V 30%"}, {"frequency_cm-1": 555, "symmetry": "B1g", "allowed_in": "neither Raman nor infrared", "gruneisen_parameter": 0.93, "slope_cm-1_per_GPa": 1.8, "kinetic_energy_and_motion": "B 100%"}, {"frequency_cm-1": 936, "symmetry": "E2g", "allowed_in": "Raman", "gruneisen_parameter": 1.34, "slope_cm-1_per_GPa": 4.3, "kinetic_energy_and_motion": "B 100%; stretches B–B"}], "bulk_modulus_GPa": 292, "percent_change_of_axes_for_1_percent_of_volume": {"a": 0.29, "c": 0.43}}, "measured": ["Measured: bulk modulus 262 GPa (high-pressure X-ray diffraction).", "Measured: bulk modulus 322 GPa."], "ground_state": {"method": "r²SCAN", "program": "dft", "energy_above_hull_meV_per_atom": 0, "magnetic_order": "none"}, "notes_on_the_results": {"notes": ["If it's really a metal, free electrons largely hide the infrared lines.", "A separate calculation of its harmonic spectrum, by frozen waves, found no imaginary mode at its own wavevectors."]}, "run_times": {"this_property": ["r²SCAN relaxation in a fixed cell, 5 runs (3 atoms, 22×22×22 k-mesh, 1 step): 6 to 12 s each on 4 vCPUs, summing to 47 s.", "r²SCAN DFPT Γ-point phonons with their ground state, 3 runs (3 atoms, 22×22×22 k-mesh): 36 to 43 s each on 16 vCPUs (AMD EPYC), summing to 2.0 min.", "Together these used 36 vCPU-minutes."]}}